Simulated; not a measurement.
{"series": "adsorption of a growth species, as the face changes (reaction: Sb₂(g) → Sb₂*; crystal: AlAs; cover: none)", "what_changes": "the face", "about": "These values are gathered from the members' own records, and the series may have further members that aren't given here. A pair of members is compared in the methods that have both. The methods disagree on it if two put it in opposite orders, each by more than any stated margin, and it's otherwise too close to tell if one is within that margin. Signs are counted likewise. A percentage is null where the mean size is within the margin. Agreement between methods doesn't show that they're right.", "quantities": [{"quantity": "the adsorption energy, in eV", "methods_and_checks": ["Plane-wave PAW DFT on slabs in VASP 6.6.1, with no zero-point terms. A learned potential proposed the structures, r²SCAN+rVV10 converged them, and any other method is a single point on those. This sort of step hasn't been checked against measurements. Where 17 of our saddles' energies from the gas were set against experiments, mostly for small molecules on silicon and metals, r²SCAN+rVV10 was off by 0.38 eV on average (70% of their mean size), and too low in 16. On the same structures the error was 0.30 eV (55%) in rev-vdW-DF2, 0.28 eV (51%) in RPBE. These checks, and any counts of repeated searches, are from calculations in our DFT code, another code. On our DFT code's structures for 81 cases, VASP's barriers and energies differed from that code's by a mean 0.016 eV in r²SCAN+rVV10 (1.4% of their mean size), by 0.009 eV or less in HSE06-D3(BJ) and RPBE (under 1%), and by 0.031 eV in rev-vdW-DF2 (3%). In the 38 quickest of 64 cases that were repeated whole, r²SCAN+rVV10's values differed by a median 0.013 eV (1%). But three of those searches ended with another path or site, and had values up to fourfold, or 1.5 eV, apart. RPBE has no dispersion term, so can put a state that dispersion binds, as it does a large adsorbed molecule, far too high. The methods' agreement is therefore also counted without it."], "members": [{"member": "(001)-c(4×4)β", "note": "Its own record lists a doubt. It opens a bond of the surface's as it binds.", "r²SCAN+rVV10": -2.65, "HSE06-D3(BJ)": -3.15, "rev-vdW-DF2": -2.39, "RPBE": -1.48}, {"member": "(110)", "r²SCAN+rVV10": -1.98, "HSE06-D3(BJ)": -2.43, "rev-vdW-DF2": -1.84, "RPBE": -1.03}], "agreement": {"margin": 0.03, "all methods but RPBE": {"on_each_member's_sign": {"agree": 2, "disagree": 0}, "on_each_pair's_order": {"agree": 1, "disagree": 0}}, "all methods": {"on_each_member's_sign": {"agree": 2, "disagree": 0}, "on_each_pair's_order": {"agree": 1, "disagree": 0}}, "HSE06-D3(BJ) against r²SCAN+rVV10": {"on_each_member's_sign": {"agree": 2, "disagree": 0}, "on_each_pair's_order": {"agree": 1, "disagree": 0}, "mean_difference": -0.475, "mean_absolute_difference_as_percent_of_the_mean_size": 20.5, "mean_absolute_difference_in_changes_between_members_as_percent_of_their_mean_size": 7.5}, "rev-vdW-DF2 against r²SCAN+rVV10": {"on_each_member's_sign": {"agree": 2, "disagree": 0}, "on_each_pair's_order": {"agree": 1, "disagree": 0}, "mean_difference": 0.2, "mean_absolute_difference_as_percent_of_the_mean_size": 8.6, "mean_absolute_difference_in_changes_between_members_as_percent_of_their_mean_size": 17.9}, "RPBE against r²SCAN+rVV10": {"on_each_member's_sign": {"agree": 2, "disagree": 0}, "on_each_pair's_order": {"agree": 1, "disagree": 0}, "mean_difference": 1.06, "mean_absolute_difference_as_percent_of_the_mean_size": 45.8, "mean_absolute_difference_in_changes_between_members_as_percent_of_their_mean_size": 32.8}}}]}